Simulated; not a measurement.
{"formula": "C14H14Cl2Sn", "space_group": "C2/c", "property": "orbital make-up of the electronic states", "method": {"name": "r²SCAN+rVV10, with Löwdin's projections of the states", "program": "our DFT code", "known_error": "In our tests on 61 crystals, our DFT code and VASP agreed within 0.05 eV on a centre and 1 point on a share nine times in ten, but another choice of orbitals often changes a share by 10 to 60% of itself, and typically moves a centre by 0.1 eV, or by 0.3 for an early metal's d and 0.7 for a metal's p."}, "notes": ["Our DFT code projects the states on free atoms' orbitals, made orthogonal by Löwdin's method, and our own script averages over energy, so counts and shares are approximate.", "A shell's centre is the mean energy of the middle 80% of its filled states, over all its element's atoms, and its marks are the means around their 10% and 90% points. Its count includes its share of the bonds, so a formally empty shell has one too.", "The shares of the highest filled and the lowest empty state are means over any states that are degenerate with them. Those within 0.3 eV can differ, since a flatter band nearby can outweigh that state.", "The rest of the states lies in shells that aren't named, such as most elements' outer s, or in no orbital, as between the atoms.", "These states are calculated without spin–orbit coupling, which would split Sn 5p.", "The remaining notes are on the crystal's structure and ground state.", "In a crystal of molecules, the gap in r²SCAN+rVV10 was typically 35 to 45% narrower than by G₀W₀ in our tests."], "structure": {"cell": {"a": 23.567, "b": 4.702, "c": 11.995, "beta": 92.78}, "sites": [["Sn", "4e", 0, 0.0219, 0.25], ["C", "8f", 0.08, 0.1805, 0.3216], ["C", "8f", 0.1216, 0.0487, 0.848], ["C", "8f", 0.1252, 0.1747, 0.9538], ["C", "8f", 0.1593, 0.1389, 0.7687], ["C", "8f", 0.1659, 0.3808, 0.9802], ["C", "8f", 0.1998, 0.3462, 0.7949], ["C", "8f", 0.2034, 0.4668, 0.9009], ["H", "8f", 0.0676, 0.2963, 0.3952], ["H", "8f", 0.0945, 0.3314, 0.2601], ["H", "8f", 0.0958, 0.1077, 0.0155], ["H", "8f", 0.1572, 0.0426, 0.6862], ["H", "8f", 0.1679, 0.4753, 0.0629], ["H", "8f", 0.229, 0.4131, 0.733], ["H", "8f", 0.2352, 0.3721, 0.4211], ["Cl", "8f", 0.0287, 0.3136, 0.6128]], "relaxed_in": "r²SCAN+rVV10", "starting_structure": "a measured one from the Crystallography Open Database"}, "values": {"filled_shells": {"Sn 5s": {"electrons_per_atom": 1.2, "centre_eV": -7.3, "lower_mark_eV": -14.2, "upper_mark_eV": -2.1}, "Sn 5p": {"electrons_per_atom": 1.6, "centre_eV": null, "lower_mark_eV": null, "upper_mark_eV": -1.5}, "C 2p": {"electrons_per_atom": 3.1, "centre_eV": null, "lower_mark_eV": null, "upper_mark_eV": -1.1}, "H 1s": {"electrons_per_atom": 0.7, "centre_eV": -5.59, "lower_mark_eV": -9.4, "upper_mark_eV": -3.1}, "Cl 3p": {"electrons_per_atom": 5.5, "centre_eV": -2.76, "lower_mark_eV": -4.7, "upper_mark_eV": -2.0}}, "shares_within_0.3_eV_of_the_valence_band_top_percent": {"C 2p": 92, "Sn 5p": 5, "H 1s": 2, "the rest": 1}, "shares_within_0.3_eV_of_the_conduction_band_bottom_percent": {"C 2p": 63, "Sn 5s": 21, "Cl 3p": 4, "Sn 5p": 2, "H 1s": 1, "the rest": 9}, "shares_of_the_highest_filled_state_percent": {"C 2p": 93, "Sn 5p": 5, "H 1s": 1, "the rest": 1}, "shares_of_the_lowest_empty_state_percent": {"C 2p": 60, "Sn 5s": 22, "Cl 3p": 3, "H 1s": 1, "Sn 5p": 1, "the rest": 12}}, "ground_state": {"method": "r²SCAN+rVV10", "program": "our DFT code", "energy_above_hull_meV_per_atom": 138, "magnetic_order": "none"}, "notes_on_the_results": {"notes": ["Part of Sn 5p lies far down, among the s bands, which pull its lower mark down to −15.1 eV, and can pull its centre too, which comes out at −5.61 eV, so neither is given as a value.", "Part of C 2p lies far down, among the s bands, which pull its lower mark down to −10.8 eV, and can pull its centre too, which comes out at −4.98 eV, so neither is given as a value.", "Energies are from the valence-band top, and states are counted down to −12 eV, or −17 for Sn 5s, Sn 5p, C 2p and Cl 3p. A shell may have gaps between its marks, so its centre is a mean and needn't be a level. Weight in a distant band can pull a mark far out, and the centre too."]}, "run_times": {"this_property": ["Our DFT code, r²SCAN+rVV10 single point with density of states (62 atoms, 108 k-points, 720-point k-mesh for the density of states): 3.0 min on 16 vCPUs (AMD EPYC)."]}}